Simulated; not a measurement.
{"formula": "Sr2Pd3Ge5", "space_group": "Ibam", "property": "electric field gradients and quadrupole couplings", "method": {"name": "r²SCAN", "program": "our DFT code", "known_error": "In our tests on 74 crystals, 83 quadrupole couplings of various elements lay typically 10% from the measured ones, and within 25% four times in five, though small ones can be far off."}, "notes": ["The gradients are for atoms at rest. Vzz is the tensor's principal value of largest size. A coupling is the size of eQVzz/h, for the isotope's tabulated quadrupole moment Q (Stone, IAEA, INDC(NDS)-0833, 2021). A site's number counts its element's sites in the structure's order."], "caution": "Some of these results are doubtful; see the notes after them.", "values": {"sites": {"Sr": {"Vzz_1e21_V_per_m2": 1.45, "asymmetry": 0.73, "isotope": "87Sr", "quadrupole_coupling_size_MHz": 10.7, "highest_NQR_line_MHz": 1.71}, "Pd1": {"Vzz_1e21_V_per_m2": 1.71, "asymmetry": 0.69, "isotope": "105Pd", "quadrupole_coupling_size_MHz": 27.3, "highest_NQR_line_MHz": 7.61}, "Pd2": {"Vzz_1e21_V_per_m2": 2.81, "asymmetry": 0.76, "isotope": "105Pd", "quadrupole_coupling_size_MHz": 44.8, "highest_NQR_line_MHz": 12.3}, "Ge1": {"Vzz_1e21_V_per_m2": 5.97, "asymmetry": 0.74, "Vzz_axis": "along c", "isotope": "73Ge", "quadrupole_coupling_size_MHz": 28.3, "highest_NQR_line_MHz": 4.5}, "Ge2": {"Vzz_1e21_V_per_m2": -8.84, "asymmetry": 0.35, "Vzz_axis": "at 52° to its shortest bond (to Pd)", "isotope": "73Ge", "quadrupole_coupling_size_MHz": 41.9, "highest_NQR_line_MHz": 6.91}, "Ge3": {"Vzz_1e21_V_per_m2": -7.38, "asymmetry": 0.34, "Vzz_axis": "at 32° to its shortest bond (to Pd)", "isotope": "73Ge", "quadrupole_coupling_size_MHz": 35.0, "highest_NQR_line_MHz": 5.78}}}, "structure": {"cell": {"a": 10.42, "b": 12.361, "c": 6.17}, "sites": [["Sr", "8j", 0.2354, 0.3702, 0], ["Pd", "4a", 0, 0, 0.25], ["Pd", "8j", 0.1118, 0.6365, 0], ["Ge", "4b", 0.5, 0, 0.25], ["Ge", "8g", 0, 0.2299, 0.25], ["Ge", "8j", 0.1492, 0.1084, 0]], "relaxed_in": "r²SCAN", "starting_structure": "a calculated one from the Alexandria database"}, "ground_state": {"method": "r²SCAN", "program": "our DFT code", "energy_above_hull_meV_per_atom": 2, "magnetic_order": "none"}, "notes_on_the_results": {"notes": ["By Löwdin's projections, Ge1's p orbital along the axis of Vzz holds 0.84 electrons, and the two across it 0.97 each on average; Ge2's p orbital along the axis of Vzz holds 1.02 electrons, and the two across it 0.84 each on average; Ge3's p orbital along the axis of Vzz holds 1.04 electrons, and the two across it 0.88 each on average. These counts move charge from anions to cations, so they compare only between sites with like neighbours, and to about 0.03 electron. In our tests an imbalance of under 0.2 electron followed the gradient poorly.", "The gradient at Pd1 and Pd2 is what is left of large parts that cancel. In our repeats of gradients over 0.3 × 10²¹ V/m² that passed our other checks, our DFT code's and VASP's sizes differed by over a quarter at 3 of 36 sites of Pd and 12 of 55 of Pt.", "At Sr, Pd1 and Pd2, a coarser mesh of k-points may change the gradient by up to a quarter, or by 0.04 × 10²¹ V/m² where it is small."]}, "run_times": {"this_property": ["Our DFT code, r²SCAN single point with electric field gradients, 2 runs (20 atoms): 10 s (256 k-points) and 20 s (540 k-points) on 16 vCPUs (AMD EPYC).", "Our DFT code, r²SCAN single point (20 atoms, 256 k-points): 24 s on 16 vCPUs (AMD EPYC).", "Together these used 14 vCPU-minutes."]}}